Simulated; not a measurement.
{"reaction": "AlH3 + HF → AlH2F + H2", "what": "Exchange of H in aluminium trihydride with HF, in the gas", "about": "Each species is calculated as one uncharged molecule in vacuum, in its lowest form found, whatever its form in a real solid, liquid or vapour. Molecules are chosen to fill series, and some have never been made.", "series": ["Exchange of H in MH3 with HF, in the gas", "Exchange of X in AlX3 with HF, in the gas", "Exchange of H in AlH3 with a co-reactant, in the gas"], "method": {"program": "The DFT code, in Gaussian basis sets, with all electrons and scalar relativity (X2C).", "structures": "Shapes, conformers and spins were searched with the learned potential OrbMol-v2. The lowest few of each spin were then relaxed in PBE0-D3(BJ), which also gave the harmonic vibrations. That used x2c-TZVPPall on C and H, and the energies' basis on other atoms.", "energies": "Single points on those structures, each with a search for lower electronic states, in x2c-TZVPPall (quadruple zeta from K on) with added diffuse functions, and with no counterpoise correction. Open shells are unrestricted, and so is a singlet where that lowers it. Each species has the spin that is lowest in ωB97M-V, which is the main method. ωB97M(2) is a double hybrid.", "CCSD(T)": "On restricted Hartree–Fock orbitals, in x2c-TZVPPall, plus MP2's change on going to x2c-QZVPPall with added diffuse functions. Hf to Hg instead have cc-pwCVTZ-PP and cc-pwCVQZ-PP, with core potentials. The valence is correlated, with any shells just under it, and the rest is frozen. It isn't extrapolated to a complete basis.", "thermal_terms": "An ideal gas at 1 bar, of rigid rotors with PBE0-D3(BJ)'s unscaled harmonic vibrations. The entropy of modes under about 100 cm⁻¹ is damped by Grimme's formula. Only one conformer counts, so entropies and free energies of floppy molecules are rough. All the methods share these terms, and the spin–orbit shift.", "charges_and_bond_orders": "Intrinsic charges and spin populations come from the DFT code's own form of intrinsic atomic orbitals, and bond orders are Wiberg–Mayer indices in similar orbitals.", "spin_orbit_coupling": "Only degenerate radicals' first-order lowering is counted, from their PBE0 orbitals, or for a free atom from the DFT code's built-in PBE atom."}, "check_against_measurements": "On 30 measured exchange enthalpies (nearly all the mean, per ligand, of replacing all of a centre's halides, methyls or hydrides with HF or water), ωB97M-V is off by a mean of 5 kJ/mol (11%), and passes the marks that were set beforehand. Its changes between like molecules are 19% off, and 58 of the 58 clear ones have the right sign. The other methods' mean errors are PBE0-D3(BJ) 15% on 32, r²SCAN-D4 10% on 32, ωB97M(2) 9.7%, CCSD(T) 7.6%. Cases that the two ωB97M functionals were probably fitted to don't count for those.", "check_of_the_search": "Of 139 random reactions that were searched again, with 2.5 times the effort and other random starts, 0 of 263 species and 2 of 32 saddles came out over 4 kJ/mol lower. The largest fall in a barrier was 41 kJ/mol (13%). The reaction enthalpies moved by a mean of 0.1 kJ/mol (0.04%). That leaves out 1 whose repeat hadn't ended.", "products_less_reactants": {"enthalpy_at_298_K_kJ_per_mol": {"ωB97M-V": -174.4, "PBE0-D3(BJ)": -166.0, "r²SCAN-D4": -182.0, "ωB97M(2)": -173.6, "CCSD(T)": -177.4}, "agreement": "The 5 values agree on its sign. They span 16 kJ/mol, or 9% of ωB97M-V's.", "its_parts_kJ_per_mol": {"ωB97M-V electronic energy": -168.5, "spin–orbit shift": 0.0, "PBE0-D3(BJ) zero-point energy": -6.5, "heating to 298 K": 0.6}, "PBE0-D3(BJ)_entropy_at_298_K_J_per_mol_K": -10, "ωB97M-V_Gibbs_energy_at_1_bar_kJ_per_mol": {"298 K": -172, "500 K": -170, "700 K": -169}, "D3(BJ)_dispersion's_part_of_PBE0's_value_kJ_per_mol": -0.1}, "barrier": {"path": "One step, in the reactant's spin, in which one molecule of the co-reactant binds to the centre, and passes a hydrogen to the leaving ligand's donor atom. No other mechanism was searched, and one may be faster. Any complex of the two reactants isn't calculated here. Where a Lewis acid meets a base such as NH3 or H2O, the barrier from their complex can be higher by 100 kJ/mol or more.", "search": "It's the lowest found in 16 tries with the learned potential OrbMol-v2, refined in PBE0-D3(BJ). It was followed downhill to both sides in PBE0-D3(BJ) too.", "check_against_measurements": "This kind of step is unchecked, as the check had no such case. A check on 9 measured activation energies (of β-hydride elimination from alkyls of B, Al and Ga, and of the decay of SiH4, Si2H6 and GeH4) missed its marks, as only 5 gave a saddle in PBE0. With ωB97M-V added for such saddles, 9 of the same cases give one, and ωB97M-V is off by a mean of 10 kJ/mol (6.3%), and most on Si2H6, whose saddle lies under its products. Its changes between like molecules are 83% off, and too few are clear for a verdict.", "notes": ["The saddle lies below the separate reactants, which first bind to each other."], "from_the_separate_reactants_to_the_saddle_without_tunnelling": {"enthalpy_at_298_K_kJ_per_mol": {"ωB97M-V": -35.5, "PBE0-D3(BJ)": -40.8, "r²SCAN-D4": -51.7, "ωB97M(2)": -31.5, "CCSD(T)": -30.3}, "agreement": "The 5 values agree on its sign. They span 21 kJ/mol, or 60% of ωB97M-V's.", "its_parts_kJ_per_mol": {"ωB97M-V electronic energy": -34.7, "spin–orbit shift": 0.0, "PBE0-D3(BJ) zero-point energy": 6.1, "heating to 298 K": -6.9}, "PBE0-D3(BJ)_entropy_at_298_K_J_per_mol_K": -122, "ωB97M-V_Gibbs_energy_at_1_bar_kJ_per_mol": {"298 K": 1, "500 K": 26, "700 K": 52}, "D3(BJ)_dispersion's_part_of_PBE0's_value_kJ_per_mol": -2.4}, "saddle_in_PBE0-D3(BJ)": {"imaginary_wavenumber_cm⁻¹": 446, "breaking": [{"bond": "F–H", "length_Å": 1.032, "order": 0.5}, {"bond": "Al–H", "length_Å": 1.687, "order": 0.62}], "forming": [{"bond": "H–H", "length_Å": 1.274, "order": 0.21}, {"bond": "Al–F", "length_Å": 1.98, "order": 0.28}], "moving_hydrogen's_intrinsic_charge_e": 0.42, "centre's_intrinsic_charge_e": 0.8, "atoms_Å": "Al 0.000 0.000 0.000; H 0.368 0.582 -1.417; H 1.033 -0.462 1.096; H -1.491 -0.785 0.068; F -1.299 1.227 0.853; H -1.761 0.338 0.606"}}, "rates": {"method": "Transition-state theory for this one path, with no tunnelling or recrossing, for a free precursor molecule in 100 Pa of the co-reactant. It's capped where the step or its reverse would outrun the collisions of hard spheres 5 Å across. Where the two bind by over about 90 kJ/mol, most of the precursor can be held as their complex, and reacts more slowly than this. It's the forward rate alone, in the high-pressure limit, so a small molecule at a reactor's pressure can be far slower, and a surface far faster. The rates aren't checked against measurements, and an error of 10 kJ/mol changes one 8-fold at 300 °C. The methods share their entropies, whose error can be tenfold too, and isn't in the spread.", "200 °C": {"log10_of_the_rate_per_s": {"ωB97M-V": 7.0, "PBE0-D3(BJ)": 7.0, "r²SCAN-D4": 7.0, "ωB97M(2)": 7.0, "CCSD(T)": 6.9}, "spread_across_methods_in_powers_of_ten": 0.1, "at the cap that the reactants' meeting sets": ["ωB97M-V", "PBE0-D3(BJ)", "r²SCAN-D4", "ωB97M(2)"]}, "300 °C": {"log10_of_the_rate_per_s": {"ωB97M-V": 6.8, "PBE0-D3(BJ)": 7.0, "r²SCAN-D4": 7.0, "ωB97M(2)": 6.5, "CCSD(T)": 6.4}, "spread_across_methods_in_powers_of_ten": 0.6, "at the cap that the reactants' meeting sets": ["PBE0-D3(BJ)", "r²SCAN-D4"], "in_ωB97M-V": {"set_by": "the saddle", "ΔH_kJ_per_mol": -38, "log10_of_the_prefactor_of_exp(−ΔH/RT)_per_s": 3.4}}, "400 °C": {"log10_of_the_rate_per_s": {"ωB97M-V": 6.4, "PBE0-D3(BJ)": 6.8, "r²SCAN-D4": 7.0, "ωB97M(2)": 6.1, "CCSD(T)": 6.0}, "spread_across_methods_in_powers_of_ten": 1.0, "at the cap that the reactants' meeting sets": ["r²SCAN-D4"], "in_ωB97M-V": {"set_by": "the saddle", "ΔH_kJ_per_mol": -38, "log10_of_the_prefactor_of_exp(−ΔH/RT)_per_s": 3.5}}}, "species": [{"species": "AlH3", "name": "aluminium trihydride", "formula": "H3Al", "spin": "singlet", "starts_relaxed": {"by the learned potential": 16, "by DFT, until clearly higher": 3}, "in_PBE0-D3(BJ)": {"bonds_to_the_centre": [{"ligand": "H", "count": 3, "distances_Å": {"Al–H": 1.584}, "bond_order": 0.93, "relaxed_force_constant_N_per_m": 212, "ligand's_intrinsic_charge_e": -0.23}], "angles_degrees": {"H–Al–H": [120]}, "centre's_charge_e": {"intrinsic": 0.7, "Bader": 2.22}, "dipole_moment_D": 0.0, "highest_filled_level_eV": -8.57, "orbital_gap_eV": 6.8, "zero_point_energy_kJ_per_mol": 48.1, "entropy_at_298_K_J_per_mol_K": 208, "strongest_harmonic_infrared_bands_[cm⁻¹,km/mol]": [[702, 324], [785, 414], [1927, 516]], "atoms_Å": "Al 0.000 0.000 0.000; H 0.311 0.949 -1.230; H 1.128 -0.303 1.071; H -1.438 -0.645 0.160"}}, {"species": "HF", "name": "hydrogen fluoride", "formula": "HF", "smiles": "F", "spin": "singlet"}, {"species": "AlH2F", "name": "fluorodihydridoaluminium", "formula": "H2AlF", "spin": "singlet", "starts_relaxed": {"by the learned potential": 16, "by DFT, until clearly higher": 3}, "in_PBE0-D3(BJ)": {"bonds_to_the_centre": [{"ligand": "H", "count": 2, "distances_Å": {"Al–H": 1.574}, "bond_order": 0.9, "relaxed_force_constant_N_per_m": 221, "ligand's_intrinsic_charge_e": -0.25}, {"ligand": "F", "count": 1, "distances_Å": {"Al–F": 1.651}, "bond_order": 0.66, "relaxed_force_constant_N_per_m": 451, "ligand's_intrinsic_charge_e": -0.61}], "angles_degrees": {"F–Al–H": [117], "H–Al–H": [126]}, "centre's_charge_e": {"intrinsic": 1.11, "Bader": 2.33}, "dipole_moment_D": 1.42, "highest_filled_level_eV": -8.81, "orbital_gap_eV": 7.37, "zero_point_energy_kJ_per_mol": 40.1, "entropy_at_298_K_J_per_mol_K": 241, "strongest_harmonic_infrared_bands_[cm⁻¹,km/mol]": [[548, 113], [623, 262], [762, 57], [838, 222], [1971, 240]], "atoms_Å": "Al 0.000 0.000 0.000; H 0.404 -1.022 -1.126; H -0.039 1.567 -0.140; F -0.423 -0.630 1.466"}}, {"species": "H2", "name": "hydrogen", "formula": "H2", "smiles": "[H][H]", "spin": "singlet"}], "run_times": ["search over shapes, conformers and spins, with the learned potential OrbMol-v2, 4 runs (2 to 4 atoms): 10 to 14 s each on 4 vCPUs (AMD EPYC, Intel Xeon).", "PBE0-D3(BJ) relaxations and vibrations, in the DFT code, 4 runs (2 to 4 atoms): 3 to 37 s each on 4 vCPUs (AMD EPYC).", "single points in four functionals, with PBE0's charges and bond orders, in the DFT code, 5 runs (2 to 6 atoms): 9 to 23 s each on 4 vCPUs (AMD EPYC).", "CCSD(T) in a triple-zeta basis, and MP2 in a quadruple-zeta one, in the DFT code, 5 runs (2 to 6 atoms): 3 to 12 s each on 4 vCPUs (AMD EPYC).", "search for the saddle point, with the learned potential OrbMol-v2 (6 atoms): 45 s on 4 vCPUs (Intel Xeon).", "PBE0-D3(BJ) saddle search and vibrations, in the DFT code (6 atoms): 51 s on 4 vCPUs (AMD EPYC)."]}